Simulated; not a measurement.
{"formula": "MnPd6In", "space_group": "I4mm", "property": "magnetic ground state among collinear orders", "method": {"name": "r²SCAN", "program": "dft", "known_error": "On metals of V to Ni other than oxides and halides in our tests, it told rightly whether a magnet has a net moment or is an antiferromagnet in 82 of 96, made strong magnets' net moments 14% too large on average, and gave moments to 13 of 22 that have no magnetic order. Its competing phases and elements may have used any of our builds. Put on one zero, their energies agreed within 0.13 meV per atom in nine of ten, but about one magnetic run in fifty ended in another state."}, "notes": ["The moments are spins alone, and a site's is that within a sphere whose radius is about 0.4 of its atom's shortest bond.", "A label such as Pd2 counts that element's sites, in the structure's order.", "Plain r²SCAN's moments in the antiferromagnetic metals that we tested were about right where the measured ones are large, but 1 to 2 μB too high where those are about 2 μB or less. Plain r²SCAN also gives moments, small or large, to many metals that have no magnetic order."], "caution": "Some of these results are doubtful; see the notes after them.", "values": {"magnetic_order": "antiferromagnetic", "kind_of_order_is_decided_in_this_method": false, "net_moment_μB_per_formula_unit": 0.0, "site_moments_μB": {"Mn": [4.22, -4.22], "Pd2": [0.13, -0.13], "Pd3": [0.12, -0.12], "Pd4": [0.09, -0.09]}, "list_of_orders": [{"order": "parallel spins", "energy_meV_per_magnetic_atom": 0}, {"order": "the ground state's order (spins opposed in none of the Mn–Mn pairs at 3.97 Å and all at 8.31 Å)", "energy_meV_per_magnetic_atom": 0.3}, {"order": "spins opposed in half of the Mn–Mn pairs at 3.97 Å and 1/4 at 8.31 Å", "energy_meV_per_magnetic_atom": 10.0}, {"order": "spins opposed in half of the Mn–Mn pairs at 3.97 Å and half at 8.31 Å", "energy_meV_per_magnetic_atom": 10.2}, {"order": "spins opposed in all of the Mn–Mn pairs at 3.97 Å and half at 8.31 Å", "energy_meV_per_magnetic_atom": 39}]}, "structure": {"cell": {"a": 3.974, "c": 15.637}, "sites": [["Mn", "2a", 0, 0, 0], ["Pd", "2a", 0, 0, 0.2499], ["Pd", "2a", 0, 0, 0.5017], ["Pd", "4b", 0, 0.5, 0.1229], ["Pd", "4b", 0, 0.5, 0.3791], ["In", "2a", 0, 0, 0.7519]], "relaxed_in": "r²SCAN", "starting_structure": "a calculated one from the Open Quantum Materials Database"}, "ground_state": {"method": "r²SCAN", "program": "dft", "energy_above_hull_meV_per_atom": 11}, "notes_on_the_results": {"notes": ["By their coarse meshes of k-points, the list's energies can be several meV off.", "The magnetic order is undecided, since the lowest states are too close to rank with confidence. One of them has a net moment of 5.0 μB per formula unit, and the values are for another. Spins are parallel out to 7.95 Å, and opposed in all of the Mn–Mn pairs at 8.31 Å and in none at 8.89 Å. The spins form alternating (001) layers, 7.8 Å apart.", "This is the lowest state found from five collinear starts. The list's distances and energies, per Mn, are from rougher runs with fewer k-points, on the structure relaxed from parallel spins. With the full k-points, and relaxed only where that promised a gain, this state lies 1.6 meV per Mn below parallel spins. Relaxing this order promised next to no gain, so its structure is the one to which the parallel start relaxed."]}}